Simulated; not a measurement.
{"formula": "Zr3CN2", "space_group": "Immm", "property": "Bader charges", "method": {"name": "r²SCAN, with Bader's analysis of the density", "program": "our DFT code", "known_error": "In our tests on over 100 crystals, our DFT code's and VASP's mean charges of an element differed by 0.01 e in the median, and by about 0.3 e at most, in perchlorates, where our DFT code's match a calculation with all the electrons."}, "notes": ["A Bader charge is not an oxidation state: in a salt it's usually smaller, and in an alloy it also counts how the atoms share the space.", "Our own script averages the atoms' charges, and gives any maximum of the density on a bond between two like atoms of a non-metal or metalloid to those atoms.", "Electrons between the atoms, as in an electride, count as an atom's unless the density has a maximum there."], "values": {"mean_charges_e": {"Zr": 2.01, "C": -2.18, "N": -1.93}, "mean_basin_volumes_Å3": {"Zr": 11.4, "C": 14.2, "N": 13.0}}, "structure": {"cell": {"a": 3.273, "b": 4.622, "c": 9.837}, "sites": [["Zr", "2a", 0, 0, 0], ["Zr", "4i", 0, 0, 0.3359], ["C", "2d", 0.5, 0, 0.5], ["N", "4j", 0.5, 0, 0.1656]], "relaxed_in": "r²SCAN", "starting_structure": "a calculated one from the Alexandria database"}, "ground_state": {"method": "r²SCAN", "program": "our DFT code", "energy_above_hull_meV_per_atom": 0, "magnetic_order": "none"}, "run_times": {"this_property": ["Our DFT code, r²SCAN single point with Bader charges (6 atoms, 1,125 k-points): 15 s on 4 vCPUs (AMD EPYC)."]}}